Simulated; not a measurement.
{"formula": "Rb8O3F2", "space_group": "C2/m", "property": "refractive index and optical absorption", "method": {"name": "r²SCAN+rVV10 by independent particles, moved to HSE06's gap, without excitons, local fields, phonons or spin–orbit coupling", "program": "dft", "known_error": "In our tests on 54 crystals with direct gaps over 1.2 eV, it missed the refractive index measured below the gap by 3% on average, while Abbe numbers were about a quarter too high, and absorption near the edge was often only half the measured."}, "notes": ["The onsets share the error of HSE06's gap. In our tests on 150 semiconductors to which it gave 1 to 4 eV, HSE06 missed the measured gap by 0.3 eV on average, and was up to about 1 eV too narrow in ionic ones."], "caution": "Some of these results are doubtful; see the notes after them.", "structure": {"cell": {"a": 13.914, "b": 8.065, "c": 6.883, "beta": 109.58}, "sites": [["Rb", "4i", 0.1076, 0, 0.4177], ["Rb", "4i", 0.3888, 0, 0.5849], ["Rb", "8j", 0.1197, 0.2219, 0.8976], ["O", "2a", 0, 0, 0], ["O", "4h", 0, 0.2609, 0.5], ["F", "4i", 0.2739, 0, 0.8589]], "relaxed_in": "r²SCAN+rVV10", "starting_structure": "a calculated one from the Alexandria database"}, "values": {"refractive_index_at_long_wavelengths": 1.7, "electronic_permittivity": 2.88, "refractive_index_at_589_nm": 1.91, "refractive_index_at_589_nm_by_polarisation": {"at 47° from c": 1.82, "at 27° from a": 1.89, "along b": 2.0}, "birefringence_at_long_wavelengths": 0.05, "birefringence_at_589_nm": 0.184, "abbe_number": null, "onset_of_direct_absorption_at_1_per_μm_eV": 2.12, "onset_above_band_gap_eV": 0.21, "onset_of_direct_absorption_at_10_per_μm_eV": 2.99, "direct_absorption_at_589_nm_per_μm": 0.85, "efficiency_of_an_ideal_solar_cell_0.5_μm_thick_by_direct_absorption_percent": 18.9}, "ground_state": {"method": "r²SCAN+rVV10", "program": "dft", "energy_above_hull_meV_per_atom": 70, "magnetic_order": "none"}, "notes_on_the_results": {"notes": ["Every transition is moved up by 0.95 eV, which makes the least direct gap 1.93 eV, as in HSE06. That is also its band gap, to within 0.02 eV.", "The transition across r²SCAN+rVV10's least direct gap, at Γ, is forbidden or nearly so: its Kane energy 2|p|²/m is under 0.01 eV. No transition at that point up to 3.0 eV higher has a mean Kane energy of 1 eV.", "Some polarisation reaches 1 per μm at 2.02 eV, and at 2.44 eV all of them do, a spread of 0.42 eV. The first polarisation lies at 17° from c and the last nearly perpendicular to the bc plane, 67° apart.", "Up to 9 eV, the mean ε₂, smoothed by 0.1 eV, has peaks of 1.8 at 3.6 eV, 1.2 at 4.3 eV, 1.3 at 5.9 eV and 1.2 at 8.5 eV.", "Light of 589 nm lies above the direct gap, so the index there is the real part of a complex one, which we haven't tested and which can change fast with the wavelength. The mean index rises by 0.0858 from 656 to 486 nm, for an Abbe number of 10.6, which doesn't count, since the crystal absorbs at or near those wavelengths.", "Sunlight (AM1.5G) offers 16.7 mA/cm² above the band gap of 1.91 eV, of which a film 500 nm thick on a mirror, with no reflection at its front, absorbs 12.8. With only the radiative loss of a perfect absorber with that gap, a film's efficiency would be 18.9%.", "The remaining notes are on the crystal's structure and ground state.", "At its size, the gap in r²SCAN+rVV10 is typically 20 to 40% too narrow, by our tests, and can be under half the real one."]}, "run_times": {"this_property": ["HSE06 single point with band energies (13 atoms, 48 k-points, bands at 4 k-points): 31 s on 16 vCPUs (Intel Xeon).", "r²SCAN+rVV10 single point with independent-particle optics (13 atoms, 105 k-points, 117 bands, k·p interpolation between the k-points): 12 s on 16 vCPUs (AMD EPYC).", "r²SCAN+rVV10 single point with independent-particle optics (13 atoms, 105 k-points, 1 k-point for the optics, 21 empty bands): 19 s on 16 vCPUs (Intel Xeon).", "Together these used 17 vCPU-minutes."]}}